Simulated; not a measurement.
{"formula": "ZnTa2N4", "space_group": "Fd-3m", "property": "quasiparticle band gap", "method": {"name": "G₀W₀ from r²SCAN, without phonons or spin–orbit coupling, but for the values that name the coupling", "program": "dft", "known_error": "In our tests on nine chalcogenides, nitrides and silicides of early transition metals, G₀W₀ from r²SCAN missed the measured gap by 0.15 eV on average, and was usually too wide."}, "notes": ["For the gap with spin–orbit coupling, each band edge is moved as the coupling moves it in r²SCAN.", "The DFT code gives the quasiparticle levels, and our own scripts extrapolate them in plane waves and k-points and interpolate them onto a denser mesh of k-points."], "values": {"band_gap_eV": 1.08, "gap_type": "direct", "valence_top_at": "Γ", "conduction_bottom_at": "Γ", "least_direct_gap_eV": 1.08, "numerical_error_eV": 0.07, "quasiparticle_weight_at_valence_top": 0.75, "quasiparticle_weight_at_conduction_bottom": 0.78, "gap_between_the_same_states_in_r²SCAN_eV": 0.56, "gap_between_the_same_states_with_bare_exchange_eV": 7.4, "band_gap_with_spin_orbit_eV": 1.07, "least_direct_gap_with_spin_orbit_eV": 1.07}, "structure": {"origin_choice": 2, "cell": {"a": 8.728}, "sites": [["Zn", "8a", 0.125, 0.125, 0.125], ["Ta", "16d", 0.5, 0.5, 0.5], ["N", "32e", 0.2609, 0.2609, 0.2609]], "relaxed_in": "r²SCAN", "starting_structure": "a calculated one from the Alexandria database"}, "ground_state": {"method": "r²SCAN", "program": "dft", "energy_above_hull_meV_per_atom": 30, "band_gap_eV": 0.56, "band_gap_with_spin_orbit_eV": 0.55, "magnetic_order": "none"}, "notes_on_the_results": {"notes": ["On 125 k-points, with the screening and the empty bands cut off at 100 eV, G₀W₀'s gap is an unconverged 0.78 eV. Extrapolating the mesh, from 64 and 125 points, changes that by +0.03 eV. Extrapolating the basis, by runs with harder PAW files and cutoffs of up to 260 eV on a coarser mesh, and by a remainder that is fitted to higher cutoffs in small cells, changes it by +0.28 eV. The numerical error is about ±0.07 eV, mostly from the basis.", "Spin–orbit coupling changes r²SCAN's gap by under 0.02 eV."]}, "run_times": {"this_property": ["G₀W₀@r²SCAN quasiparticle energies with their ground state, 5 runs (14 atoms): from 9 s (4 k-points, 435 bands, 100 eV screening cutoff) to 42 s (4 k-points, 1,677 bands, 260 eV screening cutoff) on 4 vCPUs (AMD EPYC), summing to 1.8 min.", "G₀W₀@r²SCAN quasiparticle energies with their ground state (14 atoms, 5×5×5 k-mesh, 435 bands, 100 eV screening cutoff): 17 s on 16 vCPUs (AMD EPYC).", "r²SCAN single point with band energies (14 atoms, 5×5×5 k-mesh, bands at 13 k-points): 11 s on 4 vCPUs (AMD EPYC).", "r²SCAN+SOC single point with band energies (14 atoms, 5×5×5 k-mesh, with a search for the band edges over many further k-points): 9 s on 16 vCPUs (AMD EPYC).", "Together these used 15 vCPU-minutes."]}}